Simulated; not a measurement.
{"formula": "CaMn8S16", "space_group": "P-3m1", "property": "lattice thermal conductivity", "of": {"temperature_K": 600}, "method": {"name": "the phonons' Boltzmann equation with three-phonon, four-phonon and isotope scattering but none by electrons or spins, and wave-like tunnelling between branches, on forces from r²SCAN+rVV10", "program": "The DFT code, phono3py 4.13 and FourPhonon 1.3, with our own scripts for the force constants", "known_error": "In our test on six metals, against the lattice's part in published calculations that have the electrons' scattering, three came within 15% and three were about 2 to 4 times too high, and four carbides and nitrides that we checked for their high values were 4 to 9 times too high."}, "notes": ["The crystal is taken as perfectly ordered, and any mixing of its elements on one kind of site, as in a solid solution, would usually lower the conductivity, and greatly if their masses differ widely.", "The conductivity is a mean over directions, for the perfect lattice as it is at 0 K, whether or not that survives to this temperature.", "The force constants were fitted to the forces in 56 randomly displaced supercells, without the long-range forces of Born charges, which need a gap.", "Across weak bonds the value is the least sure: in three layered crystals, other random supercells moved it by 11 to 24%, and the ratio of the best direction to the worst by up to 37%.", "The forces are those of the ferromagnetic state that was calculated, at 0 K. Heat that the spins carry is left out, and so is their scattering of phonons. That scattering would lower the lattice's part, above all where the spins are disordered.", "The strongest bonds set the cubic forces' share, which says little of a loosely held atom.", "The carriers' medians are weighted by the heat that each mode carries, and that of the free path needn't be the product of the other two. These medians follow whichever modes still carry the heat, so more scattering can raise them.", "The carriers' speed along a direction is only its part that way, and the figures that name no direction are of the mean.", "Branches are counted from the lowest at each wavevector.", "The phonons' mesh has 245 wavevectors, and a listed mode's share of the heat is that of all its equivalent wavevectors together. The modes nearest Γ also stand for the longer waves that the mesh misses, so their shares, and those of the lowest frequencies, depend on the mesh.", "Tunnelling between branches is in the conductivity, and is left out of the shares of the heat and of the medians.", "An element's sites are numbered in the order in which the structure lists them.", "The heat capacity and the diffusivity too are the vibrations' alone.", "The supercells' electrons are smeared by 0.2 eV, which weakens any anomaly that comes from the Fermi surface.", "Wavevectors q are in the reciprocal axes of the conventional cell.", "The remaining notes are on the crystal's structure and ground state.", "Without a U, r²SCAN+rVV10 can turn an insulating sulfide or selenide with moments into a metal, as r²SCAN did GaV₄S₈ in our tests, though most such metals had no gap in HSE06 either.", "r²SCAN+rVV10 can give a metal moments that are too large, or that the real one lacks, and can choose the wrong order."], "caution": "The crystal's structure or ground state is in some doubt; see the notes after the results.", "structure": {"cell": {"a": 6.796, "c": 12.05}, "sites": [["Ca", "1a", 0, 0, 0], ["Mn", "2c", 0, 0, 0.2785], ["Mn", "6i", 0.4977, 0.5023, 0.2754], ["S", "2d", "1/3", "2/3", 0.1643], ["S", "2d", "1/3", "2/3", 0.6183], ["S", "6i", 0.1669, 0.8331, 0.3846], ["S", "6i", 0.167, 0.833, 0.8353]], "relaxed_in": "r²SCAN+rVV10", "starting_structure": "a guess, made by putting other elements into another crystal's structure, and relaxing or resizing it with learned potentials"}, "values": {"conductivity_W_per_m_K": 3.4, "conductivity_by_axis_W_per_m_K": {"a": 4.7, "b": 4.7, "c": 0.85}, "isotopically_pure_conductivity_W_per_m_K": 3.5, "conductivity_in_100_nm_grains_W_per_m_K": 2.9, "conductivity_by_axis_within_one_100_nm_grain_W_per_m_K": {"a": 4.0, "b": 4.0, "c": 0.64}, "frequency_below_which_heat_is_carried_in_100_nm_grains_cm-1": {"50%": 83, "90%": 171}, "percent_of_heat_by_the_lowest_three_branches_in_100_nm_grains": 34, "lattice_thermal_diffusivity_mm2_per_s": 1.6, "isochoric_heat_capacity_MJ_per_m3_K": 2.09, "heat_carriers": {"median_free_path_nm": 15, "median_speed_km_per_s": 2.9, "median_lifetime_ps": 4.5, "percent_of_heat_capacity_that_carries_half_the_heat": 1.8}, "heat_carriers_along_the_best_direction": {"median_speed_km_per_s": 2.5, "median_lifetime_ps": 4.3, "percent_of_heat_capacity_that_carries_half_the_heat": 1.2}, "heat_carriers_along_the_worst_direction": {"median_speed_km_per_s": 1.8, "median_lifetime_ps": 12, "percent_of_heat_capacity_that_carries_half_the_heat": 0.15}, "frequency_below_which_heat_is_carried_cm-1": {"50%": 73, "90%": 165}, "percent_of_heat_by_frequency_cm-1": {"0 to 40": 16, "40 to 60": 26, "60 to 80": 11, "80 to 100": 20, "100 to 120": 5, "120 to 140": 8, "140 to 160": 3, "160 to 180": 4, "180 to 200": 3, "over 200": 4}, "percent_of_heat_by_branch": {"1": 11, "2": 13, "3": 14, "4": 13, "5": 14, "6": 8, "7 to 75": 26}, "modes_that_carry_the_most_heat": [{"branch": 3, "at": "q = (1/7, 0, 0)", "equivalent_wavevectors": 6, "frequency_cm-1": 49, "speed_km_per_s": 5.9, "lifetime_ps": 10, "percent_of_heat": 5.0}, {"branch": 4, "at": "q = (1/7, 0, 1/5)", "equivalent_wavevectors": 6, "frequency_cm-1": 51, "speed_km_per_s": 5.6, "lifetime_ps": 12, "percent_of_heat": 4.2}, {"branch": 4, "at": "q = (0, 1/7, 1/5)", "equivalent_wavevectors": 6, "frequency_cm-1": 52, "speed_km_per_s": 5.6, "lifetime_ps": 7.0, "percent_of_heat": 2.6}, {"branch": 5, "at": "q = (1/7, 1/7, 1/5)", "equivalent_wavevectors": 12, "frequency_cm-1": 84, "speed_km_per_s": 5.0, "lifetime_ps": 5.2, "percent_of_heat": 2.4}, {"branch": 2, "at": "q = (0, 1/7, 1/5)", "equivalent_wavevectors": 6, "frequency_cm-1": 31, "speed_km_per_s": 3.4, "lifetime_ps": 16, "percent_of_heat": 2.1}, {"branch": 2, "at": "q = (1/7, 0, 0)", "equivalent_wavevectors": 6, "frequency_cm-1": 30, "speed_km_per_s": 3.6, "lifetime_ps": 10, "percent_of_heat": 1.9}, {"branch": 5, "at": "q = (1/7, 1/7, 2/5)", "equivalent_wavevectors": 12, "frequency_cm-1": 85, "speed_km_per_s": 4.6, "lifetime_ps": 5.1, "percent_of_heat": 1.9}, {"branch": 1, "at": "q = (0, 1/7, 1/5)", "equivalent_wavevectors": 6, "frequency_cm-1": 24, "speed_km_per_s": 2.4, "lifetime_ps": 23, "percent_of_heat": 1.5}], "heat_capacity_weighted_anharmonic_linewidth_percent_of_frequency": 2.3, "cubic_forces_at_classical_thermal_displacements_percent_of_harmonic": 28, "four_phonon_percent_of_heat_carrying_phonons_scattering": 7, "tunnelling_percent_of_conductivity": 15}, "ground_state": {"method": "r²SCAN+rVV10", "program": "dft", "energy_above_hull_meV_per_atom": 34, "magnetic_order": "ferromagnetic", "kind_of_order_is_decided_in_this_method": false}, "notes_on_the_results": {"notes": ["In r²SCAN+rVV10 the crystal has no gap, or one of under 0.1 eV. Heat that electrons carry, which is most of a good metal's, is left out, and so is their scattering of phonons. In our test, InAs, InSb and black phosphorus, whose calculated gaps are under 0.1 eV, came within 13% of their measured conductivities. Cu, TiC and θ-TaN came within 15% of the lattice's part in published calculations that have that scattering, but W was 4 times as high. Al was about 2 to 3.5 times as high as published even without it. TiN, HfN, TaC and NbC, which were checked for their high values, were 4 to 9 times as high as published lattice parts.", "The conductivity would be 7% higher without four-phonon scattering, and 1% lower in the relaxation-time approximation.", "Our own correction for the longest sound waves, which phono3py's mesh samples poorly, gives 9% of the conductivity.", "The grains' walls are taken to scatter every phonon. The conductivity in grains includes 0.51 W/(m K) of tunnelling, which was calculated again with the walls' scattering added to the modes' widths. The values by axis within one grain include tunnelling.", "Tunnelling isn't calculated again for the mean values without four-phonon scattering and with one isotope of each element, but is held at 0.51 W/(m K).", "By the fitted force constants, the lowest optical mode at Γ is 39 cm⁻¹, moving the atoms mostly perpendicular to c, with 51% of its kinetic energy on S (20% on S3 and 18% on S4) and 49% on Mn (36% on Mn2 and 12% on Mn1); and the lowest mode of the waves that double the cell, at A, is 27 cm⁻¹, moving the atoms mostly perpendicular to c, with 53% of its kinetic energy on S (21% on S3 and 18% on S4) and 47% on Mn (35% on Mn2 and 12% on Mn1). Under 40 cm⁻¹ the fit can be off by tens of cm⁻¹, and can hide a weak instability. A mode can be low because its atoms are heavy, so these shares needn't show which atom is held most loosely.", "A separate calculation of its harmonic spectrum, by frozen waves, found no imaginary mode at its own wavevectors.", "The remaining notes are on the crystal's structure and ground state.", "The magnetic order is undecided, since the lowest states are too close to rank with confidence."]}, "run_times": {"this_property": ["Drawing of randomly displaced supercells: 2 s on 4 vCPUs (AMD EPYC).", "r²SCAN+rVV10 single point, 60 runs (spin-polarised): from 61 s (75 atoms, 16 k-points) to 4.3 min (125 atoms, 18 k-points) on 16 vCPUs, summing to 2.4 h.", "phono3py and FourPhonon, phonon Boltzmann transport with three-phonon scattering and randomly sampled four-phonon processes, after a fit of force constants to given forces (25 atoms, 245 three-phonon q-points): 5.0 min on 16 vCPUs (AMD EPYC).", "Together these used 40 vCPU-hours."]}}